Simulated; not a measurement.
{"material": "amorphous SiO₂/largely crystalline HfO₂ with an oxide layer of 75% Ac and 25% Ce", "family": "dipole layers between amorphous silica and largely crystalline hafnia", "design": {"dopant": "Ac", "codopant": "Ce", "share": 25}, "added_cations_1e14_per_cm2": {"Ac": 5.44, "Ce": 1.81}, "method": "Learned potentials made this structure. NEP89 quenched the two films, and PET-MAD relaxed them, and then, with every mass set to 25 u, melted the middle of the stack at 5000 K, held it at 3200 K for 4.5 ps, cooled it to 1400 K in 9 ps and then to 100 K, and relaxed it. r²SCAN at 500 eV (PAW, Γ point, dipole correction) then relaxed it for up to 12 steps, towards 0.12 eV/Å. Atoms tagged 0 stayed where the potentials put them, and those tagged 2 moved as one body. The undoped stacks' and crystalline oxides' values were calculated beforehand in the DFT code, with the same PAW files. A threshold shift is the vacuum step of a blank, which is the same stack with a layer of HfO₂, less this stack's.", "check_against_measurements": "This method missed its check: for six elements, differences between mean shifts were 0.32 V off, where 0.25 was allowed and predicting no change gives 0.44. That supports a large change's direction, and not its size. The other quantities are unchecked. No measured shift was compared for Ac. No measured shift was compared for Ce.", "limits": "There is no silicon channel, gate metal or fixed charge, and the layer was put at the interface by hand. The potentials have no explicit long-range electrostatics. PET-MAD's energies favour large dipoles more than r²SCAN's do, so it probably exaggerates differences between layers. The slab's free faces can set its gap. The melt's height is fixed by an assumed volume for each oxide, which the added thickness mostly repeats.", "note": "This is one small glass. Its step scatters from glass to glass by 0.6 to 1.2 V, depending on the layer, so only the mean of many is a prediction. A state's shares are as the DFT code divides it among the atoms, and another division would give other shares.", "zero_of_the_shifts": "The blank only adds HfO₂ to HfO₂, which should shift nothing, yet its vacuum step lies 0.26 ± 0.05 V from that of the stack with no layer, for an unknown cause. So the zero of these shifts is unsure by about that much, and those from the blank were mostly more negative than the measured ones.", "threshold_shift_of_all_cells_V": {"mean": -0.518, "standard_error": 0.067, "cells": 126, "mean_from_the_stack_with_no_layer": -0.249}, "r2SCAN": {"vacuum_step_hafnia_less_silica_eV": -1.165, "slab_gap_eV": 1.84, "highest_filled_state_shares": {"O": 0.92, "Si": 0.0, "Hf": 0.02, "Ac": 0.04, "Ce": 0.01}, "lowest_empty_state_shares": {"O": 0.04, "Si": 0.0, "Hf": 0.0, "Ac": 0.0, "Ce": 0.96}, "threshold_shift_V": -0.758, "largest_force_left_eV_per_angstrom": 0.1, "dopants": {"Ac": {"effective_coordination_number": 6.19, "oxygen_bond_angstrom": 2.553, "share_of_its_oxygens_on_Si": 0.41, "share_of_its_oxygens_on_Hf": 0.62}, "Ce": {"effective_coordination_number": 5.75, "oxygen_bond_angstrom": 2.26, "share_of_its_oxygens_on_Si": 0.45, "share_of_its_oxygens_on_Hf": 0.45}}, "Si_O_Si_bridges": 43, "oxygens_on_one_Si": 11, "O_O_bonds": 0}, "structure_from_the_learned_potentials": {"cell_angstrom": [10.5, 10.5, 30.0], "elements": "O O O O O Si O Si O O O O Si O Si O Si O Si O O O O Si O Si Si Si O Si O O O Si O Si Si O Si Si O O Si O O Si O Si O O O O O O O Si Si O O O O Si O O O O O O Si O O Si O O O O Hf O Hf Hf Hf Hf O O O O O O O Hf O O O O O O Hf O Hf Hf O O O O O O Hf O O O O Hf O Hf O O O Hf O Hf O O O O Hf O O O O O Hf Hf Hf O O Hf Hf O O Hf O Hf Hf Hf O O Ac Ce O O Ac Ac O O Ac O O O Ac Ce O O Ac O O", "tags": "111010001010100110011111111010010001111111010010001100111010000001000010112111222221212221211121221211112122112121212222221122122212111112112112111111111111111111111", "positions_angstrom": [[4.322, 1.932, 10.371], [2.463, 7.767, 10.102], [5.488, 6.424, 11.533], [7.817, 4.798, 8.158], [0.408, 4.128, 12.135], [1.522, 1.25, 6.408], [5.402, 3.393, 7.902], [4.64, 0.647, 6.539], [5.623, 10.202, 10.551], [2.52, 8.545, 5.588], [4.077, 4.773, 9.902], [1.077, 5.396, 6.888], [4.528, 0.485, 9.642], [9.558, 6.74, 8.12], [8.636, 4.002, 7.002], [9.481, 1.003, 9.54], [2.548, 7.573, 11.708], [3.071, 0.876, 6.294], [10.462, 2.067, 8.761], [3.601, 8.507, 12.483], [9.448, 8.564, 13.794], [7.401, 6.707, 9.687], [2.416, 2.418, 12.079], [9.252, 4.742, 12.114], [10.385, 1.533, 11.978], [0.169, 8.946, 12.813], [7.954, 3.693, 16.957], [1.106, 8.886, 6.305], [7.968, 6.002, 12.267], [4.436, 5.568, 5.906], [0.708, 10.421, 5.845], [0.806, 2.832, 9.912], [4.964, 9.688, 5.905], [10.241, 6.297, 6.7], [1.336, 2.779, 5.802], [6.645, 9.835, 11.755], [4.317, 5.326, 11.38], [7.936, 0.418, 11.651], [4.086, 2.477, 11.882], [9.486, 0.499, 11.083], [2.96, 5.998, 11.948], [9.337, 5.118, 10.402], [2.011, 4.146, 6.434], [10.174, 9.567, 11.38], [1.316, 8.785, 7.932], [4.153, 4.334, 8.386], [4.778, 1.633, 13.04], [5.995, 3.208, 6.377], [0.04, 7.7, 5.922], [4.352, 5.691, 7.527], [1.093, 9.902, 13.75], [6.12, 9.826, 13.268], [7.597, 3.036, 6.272], [9.241, 5.176, 6.033], [3.115, 10.178, 9.559], [0.895, 2.754, 11.51], [7.044, 6.83, 11.237], [9.753, 3.099, 7.743], [7.26, 8.381, 11.534], [5.626, 4.54, 5.512], [3.855, 8.33, 7.827], [4.02, 8.399, 6.197], [4.667, 7.1, 5.461], [5.421, 1.825, 5.773], [1.115, 1.322, 7.953], [2.416, 5.327, 17.029], [2.792, 3.655, 7.788], [5.012, 0.698, 8.123], [2.661, 8.774, 8.849], [3.067, 4.83, 5.393], [4.606, 3.985, 12.216], [8.626, 5.834, 9.088], [0.476, 5.381, 18.813], [5.517, 3.307, 20.395], [2.115, 2.191, 24.606], [2.155, 5.836, 20.909], [3.952, 9.888, 20.503], [5.544, 8.672, 20.89], [7.364, 8.588, 24.179], [2.113, 6.002, 23.084], [0.364, 8.589, 24.182], [0.364, 3.338, 24.181], [7.364, 7.115, 22.791], [5.59, 0.712, 20.841], [0.363, 9.84, 22.597], [9.466, 9.356, 17.65], [0.365, 1.867, 22.791], [5.615, 7.443, 24.605], [0.365, 4.59, 22.599], [4.822, 8.155, 14.097], [9.112, 9.882, 24.552], [8.358, 3.436, 12.538], [0.631, 8.151, 19.634], [3.424, 8.31, 19.398], [9.113, 2.191, 24.605], [9.106, 3.323, 20.251], [3.865, 8.588, 24.182], [7.363, 1.866, 22.791], [5.592, 1.966, 18.905], [5.613, 6.002, 23.083], [5.56, 5.805, 21.035], [2.097, 3.373, 20.075], [4.316, 0.211, 18.621], [6.989, 5.816, 18.971], [2.114, 7.442, 24.607], [9.191, 0.589, 15.735], [5.613, 0.753, 23.081], [9.114, 7.441, 24.607], [7.256, 0.657, 18.709], [4.007, 5.734, 18.997], [3.862, 4.588, 22.6], [0.408, 9.982, 20.285], [7.363, 9.839, 22.595], [5.59, 7.223, 19.48], [3.862, 9.838, 22.598], [5.069, 7.684, 17.494], [2.111, 9.883, 24.555], [2.113, 0.753, 23.082], [0.364, 7.116, 22.792], [9.114, 0.753, 23.08], [5.614, 2.192, 24.606], [5.613, 4.634, 24.557], [2.103, 3.068, 15.233], [9.084, 5.777, 20.912], [7.364, 3.338, 24.182], [3.864, 1.866, 22.792], [2.01, 8.04, 17.189], [3.864, 7.115, 22.795], [7.362, 4.589, 22.598], [2.111, 4.633, 24.558], [7.396, 4.448, 20.389], [9.114, 6.002, 23.082], [9.036, 0.894, 17.725], [4.261, 2.918, 17.801], [7.393, 8.347, 19.312], [3.609, 9.23, 17.306], [3.762, 4.464, 20.544], [9.113, 4.631, 24.555], [2.15, 0.285, 20.904], [0.238, 4.396, 20.53], [5.614, 9.884, 24.555], [2.105, 6.663, 18.743], [7.213, 9.918, 20.448], [3.864, 3.338, 24.183], [7.089, 3.35, 18.342], [0.255, 0.868, 18.77], [4.896, 5.394, 16.623], [0.216, 9.262, 15.945], [7.002, 3.074, 15.78], [9.08, 0.09, 20.892], [9.126, 6.965, 18.408], [2.84, 0.946, 14.393], [1.075, 7.64, 12.406], [2.167, 0.18, 16.578], [1.594, 5.357, 14.673], [9.369, 2.894, 17.164], [6.358, 7.048, 14.748], [9.779, 5.406, 13.657], [1.828, 2.72, 17.635], [8.42, 6.668, 14.625], [4.296, 9.516, 15.408], [3.73, 6.581, 14.739], [7.54, 1.772, 13.937], [8.13, 5.266, 16.593], [10.176, 7.129, 15.969]]}, "structure_after_r2SCAN": {"cell_angstrom": [10.5, 10.5, 30.0], "elements": "O O O O O Si O Si O O O O Si O Si O Si O Si O O O O Si O Si Si Si O Si O O O Si O Si Si O Si Si O O Si O O Si O Si O O O O O O O Si Si O O O O Si O O O O O O Si O O Si O O O O Hf O Hf Hf Hf Hf O O O O O O O Hf O O O O O O Hf O Hf Hf O O O O O O Hf O O O O Hf O Hf O O O Hf O Hf O O O O Hf O O O O O Hf Hf Hf O O Hf Hf O O Hf O Hf Hf Hf O O Ac Ce O O Ac Ac O O Ac O O O Ac Ce O O Ac O O", "tags": "111010001010100110011111111010010001111111010010001100111010000001000010112111222221212221211121221211112122112121212222221122122212111112112112111111111111111111111", "positions_angstrom": [[4.234, 1.984, 10.342], [2.405, 7.763, 10.077], [5.319, 6.558, 11.216], [7.817, 4.798, 8.158], [0.222, 4.278, 12.169], [1.522, 1.25, 6.408], [5.402, 3.393, 7.902], [4.64, 0.647, 6.539], [5.615, 10.29, 10.523], [2.52, 8.545, 5.588], [3.895, 4.766, 9.877], [1.077, 5.396, 6.888], [4.49, 0.53, 9.638], [9.558, 6.74, 8.12], [8.636, 4.002, 7.002], [9.447, 1.063, 9.542], [2.475, 7.65, 11.69], [3.071, 0.876, 6.294], [10.462, 2.067, 8.761], [3.484, 8.682, 12.378], [9.213, 8.62, 13.591], [7.415, 6.807, 9.584], [2.304, 2.729, 11.961], [9.026, 4.821, 12.111], [10.375, 1.657, 11.95], [0.022, 9.008, 12.753], [7.189, 4.06, 16.814], [1.106, 8.886, 6.305], [7.666, 6.007, 12.155], [4.436, 5.568, 5.906], [0.708, 10.421, 5.845], [0.724, 2.969, 9.864], [4.964, 9.688, 5.905], [10.241, 6.297, 6.7], [1.336, 2.779, 5.802], [6.596, 9.92, 11.754], [4.219, 5.405, 11.305], [7.902, 0.48, 11.671], [3.953, 2.608, 11.819], [9.439, 0.607, 11.101], [2.896, 6.077, 11.966], [9.267, 5.192, 10.427], [2.011, 4.146, 6.434], [10.161, 9.677, 11.31], [1.316, 8.785, 7.932], [4.153, 4.334, 8.386], [4.463, 1.746, 13.048], [5.995, 3.208, 6.377], [0.04, 7.7, 5.922], [4.352, 5.691, 7.527], [0.818, 9.979, 13.77], [5.991, 10.025, 13.23], [7.597, 3.036, 6.272], [9.241, 5.176, 6.033], [3.099, 10.185, 9.546], [0.755, 2.964, 11.46], [6.894, 6.927, 11.084], [9.753, 3.099, 7.743], [7.138, 8.439, 11.533], [5.626, 4.54, 5.512], [3.855, 8.33, 7.827], [4.02, 8.399, 6.197], [4.667, 7.1, 5.461], [5.421, 1.825, 5.773], [1.115, 1.322, 7.953], [1.588, 5.79, 16.916], [2.792, 3.655, 7.788], [5.012, 0.698, 8.123], [2.661, 8.774, 8.849], [3.067, 4.83, 5.393], [4.624, 4.078, 12.13], [8.626, 5.834, 9.088], [-0.41, 5.943, 18.64], [4.68, 3.908, 20.285], [1.203, 2.809, 24.424], [1.267, 6.405, 20.737], [3.055, 10.493, 20.304], [4.625, 9.304, 20.754], [6.453, 9.207, 23.997], [1.201, 6.621, 22.902], [-0.548, 9.208, 24.0], [-0.547, 3.957, 24.0], [6.453, 7.734, 22.609], [4.694, 1.328, 20.669], [-0.548, 10.459, 22.415], [8.633, 9.831, 17.509], [-0.547, 2.486, 22.61], [4.703, 8.062, 24.424], [-0.547, 5.208, 22.417], [4.449, 8.621, 14.166], [8.2, 10.501, 24.371], [8.175, 3.479, 12.395], [-0.194, 8.716, 19.412], [2.581, 8.894, 19.194], [8.201, 2.809, 24.423], [8.208, 3.92, 20.147], [2.953, 9.207, 24.001], [6.451, 2.484, 22.609], [4.781, 2.532, 18.801], [4.702, 6.62, 22.902], [4.679, 6.413, 20.877], [1.193, 3.944, 19.944], [3.492, 0.789, 18.437], [6.02, 6.359, 18.75], [1.202, 8.06, 24.426], [8.609, 0.98, 15.558], [4.701, 1.371, 22.899], [8.202, 8.06, 24.425], [6.42, 1.192, 18.528], [3.144, 6.325, 18.863], [2.95, 5.207, 22.418], [-0.47, 10.515, 20.119], [6.452, 10.458, 22.414], [4.689, 7.833, 19.367], [2.95, 10.457, 22.416], [4.311, 8.242, 17.358], [1.2, 10.502, 24.374], [1.201, 1.372, 22.9], [-0.548, 7.735, 22.61], [8.202, 1.372, 22.898], [4.702, 2.811, 24.424], [4.701, 5.252, 24.376], [1.644, 3.495, 15.127], [8.173, 6.387, 20.731], [6.452, 3.956, 24.0], [2.952, 2.485, 22.611], [1.284, 8.518, 16.929], [2.952, 7.733, 22.613], [6.45, 5.208, 22.416], [1.199, 5.252, 24.377], [6.505, 5.044, 20.23], [8.202, 6.621, 22.901], [8.235, 1.299, 17.548], [3.428, 3.562, 17.836], [6.515, 8.893, 19.251], [2.875, 9.744, 17.152], [2.873, 5.014, 20.36], [8.202, 5.25, 24.373], [1.252, 0.854, 20.732], [-0.647, 4.987, 20.358], [4.703, 10.502, 24.373], [1.248, 7.171, 18.505], [6.329, 10.509, 20.282], [2.952, 3.956, 24.001], [6.261, 3.9, 18.195], [-0.574, 1.36, 18.598], [4.358, 5.797, 16.666], [-0.429, 9.686, 15.842], [6.293, 3.3, 15.69], [8.197, 0.656, 20.708], [8.205, 7.504, 18.253], [2.286, 1.371, 14.283], [0.987, 7.719, 12.385], [1.386, 0.609, 16.415], [1.258, 5.747, 14.481], [8.61, 3.309, 17.067], [6.013, 7.551, 14.758], [9.415, 5.527, 13.65], [0.983, 3.27, 17.474], [7.967, 6.883, 14.462], [3.745, 10.071, 15.327], [3.366, 7.054, 14.727], [7.032, 1.995, 13.825], [7.321, 5.621, 16.403], [9.331, 7.619, 15.987]]}, "run_times": ["melt and quench of 2 cells with the learned potential PET-MAD, 64 runs (165 atoms): 2,107 to 7,137 s each on 4 vCPUs (AMD EPYC, Intel Xeon).", "r²SCAN relaxation, 128 runs (165 atoms): 450 to 18,720 s each on 16 vCPUs (AMD EPYC, Intel Xeon).", "HSE06 single point, 4 runs (165 atoms): 809 to 3,202 s each on 16 vCPUs (AMD EPYC, Intel Xeon)."]}